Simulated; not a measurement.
{"formula": "Sr3SiAs4", "space_group": "Pnma", "property": "relaxed structure and formation energy", "method": {"name": "r²SCAN+rVV10", "program": "dft"}, "notes": ["A learned potential took the relaxation's first steps, and DFT finished it. No distortion of lower symmetry was looked for, except any that an order of spins or orbitals brings, so the crystal may be unstable against one.", "The hull is built from a list of measured and predicted phases of these elements, in the same method. Most of those were relaxed by a learned potential and then loosely by DFT, which in a few left the potential's cell as it was.", "A label such as Sr1 counts that element's sites, in the structure's order.", "Our list of phases has no other structure of this formula, so none was compared.", "The gap in r²SCAN+rVV10 is typically 20 to 30% too narrow, by our tests."], "structure": {"cell": {"a": 8.306, "b": 10.543, "c": 9.707}, "sites": [["Sr", "4c", 0.1606, 0.25, 0.0867], ["Sr", "8d", 0.0362, 0.5502, 0.3115], ["Si", "4c", 0.2673, 0.25, 0.5496], ["As", "4c", 0.0407, 0.25, 0.4048], ["As", "4c", 0.2055, 0.25, 0.7784], ["As", "8d", 0.1367, 0.5472, 0.9642]], "relaxed_in": "r²SCAN+rVV10", "before_relaxation": {"source": "a calculated one from the Alexandria database", "space_group": "Pnma", "cell": {"a": 8.412, "b": 10.621, "c": 9.82}, "sites": [["Sr", "4c", 0.1598, 0.25, 0.087], ["Sr", "8d", 0.0359, 0.5509, 0.3115], ["Si", "4c", 0.2677, 0.25, 0.5496], ["As", "4c", 0.0416, 0.25, 0.4047], ["As", "4c", 0.2053, 0.25, 0.7792], ["As", "8d", 0.1373, 0.5469, 0.9632]]}}, "values": {"formation_energy_eV_per_atom": -1.031, "energy_above_hull_meV_per_atom": 47, "cohesive_energy_eV_per_atom": 3.89, "band_gap_eV": 1.41, "gap_is_direct": true, "least_direct_gap_eV": 1.41, "density_g_per_cm3": 4.62, "volume_Å3_per_atom": 26.56, "magnetic_order": "none", "dimensions_of_bonding": 3, "is_polar": false, "nearest_neighbours_Å": {"Si–As": 2.28, "Sr–As": 3.02}, "neighbours": {"Sr1": "7 As at 3.02 to 3.36 Å", "Sr2": "8 As (7 at 3.02 to 3.53 and 1 at 3.97 Å), 2 Si at 3.55 and 3.68 Å and 2 Sr at 3.86 and 3.98 Å", "Si": "4 As (1 at 2.28, 1 at 2.35 and 2 at 2.43 Å) [SiAs₄, with angles of 93, 114 and 123°]", "As1": "1 Si at 2.35 Å and 6 Sr at 3.16 to 3.53 Å", "As2": "1 Si at 2.28 Å and 5 Sr (3 at 3.02 and 2 at 3.04 Å)", "As3": "1 Si at 2.43 Å, 1 As at 2.58 Å (Si–As–As 123°) and 6 Sr (5 at 3.21 to 3.47 and 1 at 3.97 Å)"}, "shortest_distances_of_other_pairs_Å": {"Sr–Si": 3.52}, "lowest_mixture_of_other_formulas": [{"formula": "Sr4SiAs4", "space_group": "P-43n", "share_of_atoms": 0.511, "formation_energy_eV_per_atom": -1.236, "structure_is_from": "the Materials Project"}, {"formula": "Sr3Si2As4", "space_group": "C2/c", "share_of_atoms": 0.307, "formation_energy_eV_per_atom": -1.009, "structure_is_from": "the Materials Project"}, {"formula": "SrAs3", "space_group": "C2/m", "share_of_atoms": 0.182, "formation_energy_eV_per_atom": -0.746, "structure_is_from": "the Materials Project"}], "energy_above_that_mixture_meV_per_atom": 47}, "notes_on_the_results": {"notes": ["Through its 7 As, Sr1 shares faces with 6 Sr, edges with 4 Sr and 1 Si, and corners with 8 Sr and 5 Si. Through its 8 As, Sr2 shares faces with 7 Sr and 1 Si, edges with 2 Sr and 2 Si, and corners with 12 Sr and 1 Si. Through its 4 As, Si shares faces with 2 Sr, edges with 5 Sr, and corners with 7 Sr.", "The formation energy is relative to fcc Sr (ferromagnetic in r²SCAN+rVV10, unlike the real metal; the moments lower that metal by about 8 meV per Sr atom), diamond Si and grey As.", "No moments survive from a start with parallel spins.", "The band gap is direct, at a point near k = (0.36, 0, 0.03). Here k is in the reciprocal axes of the conventional cell."], "on_the_method": {"known_error": "On compounds with a large volume per atom in our tests, it missed measured formation enthalpies by 0.06 eV per atom and volumes by 1.7% on average. Its competing phases and elements may have used any of our builds. Put on one zero, their energies agreed within 0.13 meV per atom in nine of ten, but about one magnetic run in fifty ended in another state."}}, "run_times": {"relaxation_and_ground_state": ["The learned potential PET-MAD, first guess at the structure, which DFT may not use (32 atoms): 11 s on 4 vCPUs (Intel Xeon).", "r²SCAN+rVV10 single point, 2 runs (32 atoms): 21 s (54 k-points) and 25 s (3×3×3 k-mesh, spin-polarised) on 16 vCPUs.", "r²SCAN+rVV10 relaxation (32 atoms, 3×3×3 k-mesh, 9 steps): 28 s on 16 vCPUs (AMD EPYC).", "r²SCAN+rVV10 single point with band energies, 3 runs (32 atoms, 3×3×3 k-mesh): from 13 s (bands at 7 k-points) to 43 s (bands at 31 k-points) on 16 vCPUs, summing to 93 s.", "Together these used 45 vCPU-minutes."]}}